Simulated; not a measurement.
{"formula": "Pd6Zn", "space_group": "R-3m", "property": "Bader charges", "method": {"name": "r²SCAN, with Bader's analysis of the density", "program": "our DFT code", "known_error": "In our tests on over 100 crystals, our DFT code's and VASP's mean charges of an element differed by 0.01 e in the median, and by about 0.3 e at most, in perchlorates, where our DFT code's match a calculation with all the electrons."}, "notes": ["Sites are numbered by element in the order of the structure's list, and are given only where an element's atoms differ by 0.05 e or more.", "A Bader charge is not an oxidation state: in a salt it's usually smaller, and in an alloy it also counts how the atoms share the space.", "Our own script averages the atoms' charges, and gives any maximum of the density on a bond between two like atoms of a non-metal or metalloid to those atoms.", "Electrons between the atoms, as in an electride, count as an atom's unless the density has a maximum there."], "structure": {"cell": {"a": 4.374, "c": 18.78}, "sites": [["Pd", "6c", 0, 0, 0.1402], ["Pd", "6c", 0, 0, 0.2879], ["Pd", "6c", 0, 0, 0.4295], ["Zn", "3a", 0, 0, 0]], "relaxed_in": "r²SCAN", "starting_structure": "a calculated one from the Alexandria database"}, "values": {"mean_charges_e": {"Pd": -0.09, "Zn": 0.56}, "charges_of_unlike_sites_e": {"Pd1": -0.07, "Pd2": -0.16, "Pd3": -0.05}, "mean_basin_volumes_Å3": {"Pd": 15.4, "Zn": 11.3}}, "ground_state": {"method": "r²SCAN", "program": "our DFT code", "energy_above_hull_meV_per_atom": 70, "magnetic_order": "none"}, "run_times": {"this_property": ["Our DFT code, r²SCAN single point with Bader charges (7 atoms, 864 k-points): 30 s on 4 vCPUs (Intel Xeon)."]}}